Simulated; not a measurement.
{"formula": "Cu3VTe4", "space_group": "P-43m", "property": "doping limits", "method": {"name": "r²SCAN+rVV10 supercells of the charged native defects, at one k-point, corrected for their size, and set against HSE06's band edges", "program": "VASP 6.6.1, with our DFT code for the band edges and the permittivity, and pydefect 0.10.1 for the correction", "known_error": "Where two crystals' limits differed by 0.75 eV or more, the one with the lower value had reached the higher measured carrier density in 26 of 26 p-type pairs, mostly against three oxides, and 36 of 47 n-type ones, and in wide gaps the limits can be too hopeful by 0.7 eV or more."}, "notes": ["The limits are from vacancies of Cu, V and Te; interstitial Cu, V and Te; the antisites Te on Cu, Te on V, Cu on Te, V on Te, V on Cu and Cu on V. Net charges are in brackets, with any spin. With its electrons paired, each is taken at its usual charges, or, if it has none, at growing charges of both signs, up to one that is too great for it, and beyond 4 only as far as its ions' full charges lead. Unpaired electrons are tried where one of those states has a level for them. A listed state needn't be the defect's stable one anywhere in the gap, and at a high charge may include carriers that the host traps beside it. The supercell has 48 atoms, and its images lie 10.1 Å apart. There, at one mean-value k-point, away from Γ, VASP relaxed 78 defect structures with PBEsol, and then, with r²SCAN+rVV10, each defect's best at each charge that it held. A relaxation stops, often at its first step in the second functional, once it is predicted to gain under 4 meV more in the first or 8 meV in the second, and that gain is counted. One that runs out of steps may have up to 50 meV left. The size correction (after Kumagai and Oba) uses a static permittivity of 11.4.", "A limit is the Fermi level at which the first of these native defects costs nothing, and says nothing of whether a dopant dissolves or is shallow.", "The remaining notes are on the crystal's structure and ground state.", "r²SCAN+rVV10 puts Cu's and Ag's filled d levels too high, so such a compound's gap is typically 0.6 to 1.1 eV too narrow, and can close."], "structure": {"cell": {"a": 5.846}, "sites": [["Cu", "3c", 0, 0.5, 0.5], ["V", "1b", 0.5, 0.5, 0.5], ["Te", "4e", 0.2467, 0.2467, 0.2467]], "relaxed_in": "r²SCAN+rVV10", "starting_structure": "a calculated one from the Materials Project"}, "values": {"host_band_gap_eV": 1.1, "p_type_limit_above_valence_band_eV": -0.2, "n_type_limit_below_conduction_band_eV": -0.15, "growth_for_these_limits": "the best for each doping"}, "ground_state": {"method": "r²SCAN+rVV10", "program": "our DFT code", "energy_above_hull_meV_per_atom": 0, "magnetic_order": "none"}, "notes_on_the_results": {"notes": ["Aligned by the mean electrostatic potential, HSE06's valence-band top lies 0.32 eV below r²SCAN+rVV10's, and its conduction-band bottom 0.05 eV above r²SCAN+rVV10's, whose gap is 0.72 eV with the supercell's settings. These values leave out spin–orbit coupling, which narrows the ground state's gap by 0.09 eV. The chemical potentials are bounded by the crystal's competing phases, calculated in our DFT code with r²SCAN+rVV10 at 0 K. Any lower form of its own formula is ignored.", "p-type limit: −0.20 eV, counted from the valence-band top into the gap, and so inside the band. Only with the Fermi level there would interstitial Cu (+) cost nothing. By HSE06's edges that is too near the edge to tell whether p-type doping is hindered. This is in the growth that favours p-type doping most, with chemical potentials, counted from the elements at 0 K, of −0.19 eV for Cu, −1.64 eV for V and 0.00 eV for Te, in equilibrium with elemental Te and solid VTe₂ (structure by analogy). The limit depends on how stable solid VTe₂ really is, for which only a predicted structure was used.", "In that growth, with the Fermi level at the valence-band top, the formation energies, in the order in which the donors would pin it, are 0.20 eV for interstitial Cu (+), 1.23 eV for interstitial V (2+, spin 3/2), 2.06 eV for interstitial V (3+), 2.30 eV for Te on Cu (3+), 1.98 eV for V on Cu (2+), 6.52 eV for interstitial V (5+), 1.32 eV for V on Cu (+, spin 3/2), 2.04 eV for Te on Cu (+), 2.22 eV for Te on V (+), 2.67 eV for the Te vacancy (+, spin 1/2), 3.22 eV for Cu on Te (+) and 5.51 eV for V on Te (+, spin 2). Where a defect costs more at a greater charge, by these energies it never takes that charge with the Fermi level in the gap. Interstitial Cu (+) has 3 Cu at 2.60 Å, 3 Te at 2.73 Å and 1 V at 2.87 Å.", "n-type limit: −0.15 eV, counted from the conduction-band bottom into the gap, and so inside the band. Only with the Fermi level there would the Cu vacancy (−) cost nothing. By HSE06's edges that is too near the edge to tell whether n-type doping is hindered. This is in the growth that favours n-type doping most, with chemical potentials, counted from the elements at 0 K, of 0.00 eV for Cu, −1.07 eV for V and −0.29 eV for Te, in equilibrium with elemental Cu and solid VTe₂ (structure by analogy).", "In that growth, with the Fermi level at the conduction-band bottom, the formation energies, in the order in which the acceptors would pin it, are 0.15 eV for the Cu vacancy (−), 1.00 eV for Cu on V (4−), 0.76 eV for Cu on V (3−, spin 1/2), 2.06 eV for the V vacancy (4−, spin 1/2), 2.61 eV for the V vacancy (5−), 2.76 eV for Te on V (3−), 5.03 eV for V on Te (3−, spin 1), 3.47 eV for interstitial Te (2−), 1.80 eV for Te on V (−), 4.66 eV for V on Te (2−, spin 3/2), 2.75 eV for Cu on Te (−, spin 1), 2.86 eV for the Te vacancy (−, spin 1/2), 2.94 eV for interstitial Te (−, spin 3/2) and 4.76 eV for V on Te (−, spin 1). Where a defect costs more at a greater charge, by these energies it never takes that charge with the Fermi level in the gap. Around the Cu vacancy (−), its 4 nearest Te (at first 2.54 Å away) move about 0.1 Å inwards, and its 2 nearest V (at first 2.92 Å away) move about 0.05 Å outwards.", "The Te vacancy (2+), interstitial V (4+), Te on Cu (2+), Te on V (3+), Te on V (2+), Cu on Te (3+), Cu on Te (2+), V on Te (3+), V on Te (2+), V on Cu (4+) and V on Cu (3+) are left out, since each doesn't hold that charge here, and takes electrons from the valence band or from distant atoms. The Te vacancy (2−), Te on V (5−), Te on V (2−), Te on V (4−), Cu on Te (3−) and Cu on Te (2−) are left out, since each doesn't hold that charge here, and gives electrons to the conduction band or to distant atoms. Whether a defect holds a charge was tested only in PBEsol or r²SCAN, so a state that is left out might be held with the Fermi level between r²SCAN's band edge and HSE06's. The p-type limit lies beyond r²SCAN's own band edge, so such a state could pin the Fermi level sooner. A hole or an electron in a wide orbital that is made of a band's own states is taken to move with that band's edge from r²SCAN to HSE06. The formation energies above include that change, which is 1.94 eV for interstitial V (5+), 0.10 eV for interstitial Te (2−) and 0.10 eV for Te on V (3−)."]}, "run_times": {"this_property": ["Our DFT code, r²SCAN single point, 2 runs (8 atoms): 5 s (54 k-points) and 9 s (256 k-points) on 4 vCPUs (Intel Xeon).", "Our DFT code, r²SCAN single point with band energies (8 atoms, 108 k-points, bands at 51 k-points): 8 s on 16 vCPUs (Intel Xeon).", "Our DFT code, r²SCAN single point with band energies, 2 runs (8 atoms): 7 s (108 k-points, bands at 44 k-points) and 7 s (5×5×5 k-mesh, bands at 4 k-points) on 4 vCPUs.", "Our DFT code, HSE06 single point with band energies (8 atoms, 5×5×5 k-mesh, bands at 4 k-points): 96 s on 16 vCPUs (AMD EPYC).", "Our DFT code, HSE06 single point (8 atoms, 5×5×5 k-mesh): 23 s on 16 vCPUs (AMD EPYC).", "Our DFT code, r²SCAN DFPT Γ-point phonons, permittivity and Born charges with their ground state (8 atoms, 108 k-points, further k-points of its own for the field's response): 1.8 min on 4 vCPUs (Intel Xeon 6975P-C).", "pydefect, finite-size charge corrections, 114 runs: 1 to 3 s each on 4 vCPUs (AMD EPYC), summing to 4.1 min.", "Its runs, timed or not, include those on the perfect crystal, and any on an element, but not those behind its hull of competing phases."]}}